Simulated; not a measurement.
{"formula": "Sr3BiFe2O9", "space_group": "P-3m1", "property": "plasma frequency and Fermi velocity", "method": {"name": "r²SCAN+U (U = 2.5 eV on Fe)", "program": "The DFT code and BoltzTraP2 26.3.1", "known_error": "In our tests on 28 metals, its plasma frequencies missed the measured ones by 13% in the median and were mostly too high, most of all in the magnets Fe and FeSn, at 1.7 and 2.6 times the measured."}, "notes": ["BoltzTraP2 interpolated the bands from 204 irreducible k-points. The sums over the Fermi surface are at 300 K, without spin–orbit coupling. The plasma frequency is Drude's, unscreened. All electrons are taken to have one mean free path λ, which isn't calculated. Correlations that make electrons heavier are left out.", "These figures depend on the U, and this method can leave a real Mott insulator metallic.", "These are the figures of the magnetic order that is given, and can change much with that order.", "The remaining notes are on the crystal's structure and ground state.", "r²SCAN+U can choose the wrong magnetic order, or give one to a crystal that really has none."], "caution": "Some of these results are doubtful; see the notes after them.", "values": {"plasma_frequency_eV": 1.6, "rms_fermi_velocity_1e5_m_per_s": 4.33, "resistivity_times_mean_free_path_1e-16_ohm_m2": 83.9, "lowest_plasma_frequency_eV": 0.19, "highest_plasma_frequency_eV": 1.96, "resistivity_times_mean_free_path_along_best_axis_1e-16_ohm_m2": 56.2, "resistivity_times_mean_free_path_along_worst_axis_1e-16_ohm_m2": null}, "structure": {"cell": {"a": 5.624, "c": 6.947}, "sites": [["Sr", "1a", 0, 0, 0], ["Sr", "2d", "1/3", "2/3", 0.3163], ["Bi", "1b", 0, 0, 0.5], ["Fe", "2d", "1/3", "2/3", 0.8438], ["O", "3e", 0.5, 0, 0], ["O", "6i", 0.1711, 0.8289, 0.676]], "relaxed_in": "r²SCAN+U (U = 2.5 eV on Fe)", "starting_structure": "a calculated one from the Alexandria database"}, "ground_state": {"method": "r²SCAN+U", "program": "dft", "energy_above_hull_meV_per_atom": 37, "magnetic_order": "antiferromagnetic"}, "notes_on_the_results": {"notes": ["The plasma frequency is 1.96 eV in the ab plane and 0.19 along c, with a root mean square of 1.60. On their own k-mesh, these sums have 0.066 states per eV and atom at the Fermi level.", "The resistivity times λ is 56.2 × 10⁻¹⁶ Ω m² in the ab plane and 6100 along c, with a harmonic mean of 83.9. A product of over 999 isn't given as a value, since it is only rough, and the k-mesh's noise can make it far too low.", "A plasma frequency under 0.2 eV may be mostly the k-mesh's noise.", "The remaining notes are on the crystal's structure and ground state.", "The Fe ions lie on a symmetry axis and, by a rough count from the net moment, may have their d level partly filled, and no run started from a Jahn–Teller distortion that alternates from ion to ion. So r²SCAN+U could have missed a gap that needs such a distortion, or an order of the orbitals or charges.", "The ground state's Fermi level lies about 0.5 eV below a gap of about 0.8 eV, with 2 holes between them for every 30 atoms.", "The crystal comes out as a metal with its U, which suits insulators: a U favours moments, and an order of charges or orbitals that would open a gap can be missed."]}, "run_times": {"this_property": ["r²SCAN+U single point with band energies, 5 runs (30 atoms, 432 k-points, spin-polarised): from 36 s (bands at 31 k-points) to 2.8 min (bands at 320 k-points) on 16 vCPUs (AMD EPYC), summing to 8.7 min.", "BoltzTraP2, band interpolation and Boltzmann transport, 3 runs (30 atoms, 4 bands): from 2 s (31 irreducible k-points) to 4 s (204 irreducible k-points) on 4 vCPUs (Intel Xeon), summing to 9 s.", "Together these used 2.3 vCPU-hours."]}}